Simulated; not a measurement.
{"formula": "In2BiSe", "space_group": "I4_1/amd", "property": "electric field gradients and quadrupole couplings", "method": {"name": "r²SCAN+rVV10", "program": "dft", "known_error": "In our tests on 74 crystals, 83 quadrupole couplings of various elements lay typically 10% from the measured ones, and within 25% four times in five, though small ones can be far off."}, "notes": ["The gradients are for atoms at rest. Vzz is the tensor's principal value of largest size. A coupling is the size of eQVzz/h, for the isotope's tabulated quadrupole moment Q (Stone, IAEA, INDC(NDS)-0833, 2021, and for Bi arXiv:2503.19488). The gradients are calculated with harder PAW data than usual, which can change the gradients at elements other than Bi by about a tenth.", "Spin–orbit coupling is left out, which can move the gradients at and beside In and Bi. In our tests it moved some heavy elements' by next to nothing, and Bi's in Bi₂Se₃ by over half."], "caution": "Some of these results are doubtful; see the notes after them.", "values": {"sites": {"In": {"Vzz_1e21_V_per_m2": 10.2, "asymmetry": 0.81, "isotope": "115In", "quadrupole_coupling_size_MHz": 190, "highest_NQR_line_MHz": 29.9}, "Bi": {"Vzz_1e21_V_per_m2": 4.43, "asymmetry": 0.0, "Vzz_axis": "along c (towards a neighbouring In)", "isotope": "209Bi", "quadrupole_coupling_size_MHz": 45.2, "highest_NQR_line_MHz": 7.53}, "Se": {"Vzz_1e21_V_per_m2": 8.65, "asymmetry": 0.0}}}, "structure": {"origin_choice": 2, "cell": {"a": 6.048, "c": 11.969}, "sites": [["In", "8e", 0, 0.25, 0.1369], ["Bi", "4a", 0, 0.75, 0.125], ["Se", "4b", 0, 0.25, 0.375]], "relaxed_in": "r²SCAN+rVV10", "starting_structure": "a calculated one from the Alexandria database"}, "ground_state": {"method": "r²SCAN+rVV10", "program": "dft", "energy_above_hull_meV_per_atom": 44, "magnetic_order": "none"}, "notes_on_the_results": {"notes": ["At Bi, a coarser mesh of k-points changes the gradient by 20%.", "By Löwdin's projections, Bi's p orbital along the axis of Vzz holds 1.11 electrons, and the two across it 1.10 each on average. These counts move charge from anions to cations, so they compare only between sites with like neighbours, and to about 0.03 electron. In our tests an imbalance of under 0.2 electron followed the gradient poorly.", "At In and Se, a coarser mesh of k-points may change the gradient by up to a quarter, or by 0.04 × 10²¹ V/m² where it is small.", "Where the asymmetry is near 1, Vzz's sign and axis say little."]}, "run_times": {"this_property": ["r²SCAN+rVV10 single point with electric field gradients, 2 runs (8 atoms, 800 eV cutoff): 27 s (864 k-points) and 59 s (2,025 k-points) on 16 vCPUs (AMD EPYC).", "r²SCAN+rVV10 single point (8 atoms, 432 k-points): 26 s on 4 vCPUs (AMD EPYC).", "Together these used 25 vCPU-minutes."]}}